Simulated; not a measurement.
{"kind": "a ferroelectric domain wall's energy and its barrier to moving", "material": "ZnS", "phase": "wurtzite (P6₃mc), whose non-polar parent has flat hexagonal layers. That phase is assumed, and needn't be the stable one, nor switch in practice", "condition": "a bulk crystal strained across its polar axis, by +4% in both directions, with c relaxed, as in a film", "wall": "180° wall on (10-10), the zigzag inversion boundary IDB*", "method": "Plane-wave PAW DFT at 0 K, with no applied field and no zero-point energy, in our DFT code, whose builds are named with the runs below. The main method is r²SCAN+rVV10, on whose forces the structures were relaxed. The periodic cell has 36 sites and two walls, and is 31 Å long. Its first two vectors are the single domain's, and its third was free, under that domain's own stress, so that the energies are enthalpies. The two domains were joined at a plane and relaxed, from 3 starts. The learned potential PET-MAD then relaxed 15 shaken or shifted copies of one wall, and found no other low form that passed our tests. The step is a climbing elastic band of 7 images, on which one wall moves by 3.41 Å to its next like place, everywhere at once. PET-MAD relaxed 4 starting paths, and DFT 1 of them, with steps that the potential proposed. All that was done again in r²SCAN and PBEsol, each from its own relaxed crystal. The values in LDA and HSE06 are single points on the main method's structures, stretched to each one's own lattice, which tend to agree better than separate relaxations would. Our DFT code's energies are on a 3×5×1 k-mesh through Γ, where the relaxations had it shifted, at a cutoff of 360 eV (300 in HSE06). Its search for lower electronic states was on for each of those points, which were closed shells, without spin. A real wall moves far more easily, by small nuclei and with the help of heat.", "numerical_checks": "In a few early wurtzites and PbTiO₃, VASP's wall energies and barriers on the same structures lay within 3% of these. In 19 walls a search three times as wide changed no energy by over 0.1%, and lowered no barrier by over 3.4 mJ/m² (7%). In short cells of 17 wurtzites and PbTiO₃ the RPA's wall energies lay 3 to 14% over r²SCAN's, and its barriers within 9%. In AgI, CuI and CuBr its energies were 25 to 290% higher, and its barriers up to 41%. In nine fluorites its energies lay within 3%, but for the Pbca wall's, which were about 10 mJ/m² (35 to 71%) lower, and its barriers were up to 54% higher. In longer cells GaN's values moved by under 1%, and the energy and barrier of PbTiO₃'s 90° wall by 1.5 and 11%.", "series": ["The 180° wall on (10-10), the zigzag inversion boundary IDB*, in bulk ZnS that is strained across its polar axis, changing the biaxial strain"], "lab_check": "No measured barrier or binding energy was found, nor any directly measured wall energy, so those are unchecked. The main method met five of six marks on walls' structure and gap, which were set beforehand. At GaN's (10-10) wall one domain's Ga layers lie 7.5 pm along c from the other's N layers, against a measured 8 ± 1 (7% less), and the wall expands by 4.7 pm, against 0 ± 4, which is the miss (1.7% of the planes' spacing; Labat et al., doi:10.1021/acsnano.5b03857). That plane is lower than (11-20), as is seen. The gap there is unchanged within 0.4%, where luminescence suggests a fall of 0.55% (arXiv:1607.04036). That met its mark only barely, so small changes of a gap shouldn't be trusted. In GaN with 31% Sc, the steps between facing columns are 2% larger for the metals, and 15% smaller for N, than those imaged in a film that its authors modelled at that share (arXiv:2312.08645).", "wall_energy_mJ_per_m2": {"r²SCAN+rVV10": 120.0, "r²SCAN": 108.6, "PBEsol": 108.6, "LDA": 125.8, "HSE06": 96.5}, "barrier_to_one_step_mJ_per_m2": {"r²SCAN+rVV10": 191.1, "r²SCAN": 190.8, "PBEsol": 194.6, "LDA": 209.0, "HSE06": 185.8}, "agreement": "The methods agree on the sign of the wall's energy, and span 23% of the largest value. The methods agree on the sign of the barrier, and span 11% of the largest value.", "frame": "The wall lies in the xy plane, with the domain A above it and B below, and a step moves it upwards, so that B grows. From the non-polar parent, A's cations are shifted against its anions towards +x, and B's towards −x, and at a 90° wall both towards +z as well. A row is a line of atoms along x.", "in_r²SCAN+rVV10": {"single_domain": {"lattice_Å": {"a": 3.943, "c": 6.08}, "tensile_stress_GPa": {"a": 5.7, "c": 0.0}, "change_of_polarisation_as_the_wall_passes_by_Berry_phases_µC_per_cm2": 116.5}, "expansion_across_the_wall_pm": 8, "offset_of_A's_cation_lattice_from_B's_along_x_and_y_pm": [97, 0], "rows_across_the_wall": {"columns": "element, height above the wall (Å), shift along x (Å) from the middle of its three anions in the basal plane and the two along c", "rows": ["Zn -5.7 -0.696", "Zn -4.6 -0.703", "Zn -2.3 -0.683", "Zn -1.1 -0.614", "Zn 1.1 0.614", "Zn 2.3 0.683", "Zn 4.6 0.703", "Zn 5.7 0.696", "Zn 8.0 0.698"]}, "bonds_and_charges": {"about": "An ion's neighbours are the counter-ions within 1.27 times the mean of its three shortest bonds.", "in_a_domain": {"Zn": {"ions_by_number_of_neighbours": {"4": 2}, "shortest_mean_longest_bond_Å": [2.342, 2.371, 2.382], "least_and_most_Bader_charge": [0.98, 0.98]}, "S": {"least_and_most_Bader_charge": [-0.98, -0.98]}}, "within_2.9_Å_of_the_wall": {"Zn": {"ions_by_number_of_neighbours": {"4": 4}, "shortest_mean_longest_bond_Å": [2.344, 2.373, 2.422], "least_and_most_Bader_charge": [0.98, 0.98]}, "S": {"least_and_most_Bader_charge": [-0.99, -0.98]}}, "the_same_at_the_top_of_the_step": {"Zn": {"ions_by_number_of_neighbours": {"4": 3}, "shortest_mean_longest_bond_Å": [2.329, 2.407, 2.945], "least_and_most_Bader_charge": [0.99, 1.0]}, "S": {"least_and_most_Bader_charge": [-1.03, -0.97]}}}, "step": {"wall's_area_in_the_cell_Å2": 24.0, "images'_energies_meV": [0, 83, 232, 285, 193, 285, 238, 85, 0], "share_of_the_step's_dipole_by_formal_charges": [0.0, 0.08, 0.19, 0.3, 0.5, 0.7, 0.8, 0.92, 1.0], "furthest_move": "Zn, by 0.94 Å", "order": "The cell's 2 moving rows go one after another.", "field_that_would_tilt_every_image_below_the_start_to_first_order_MV_per_cm": 20.0}}, "in_r²SCAN": {"lattice_Å": {"a": 3.959, "c": 6.106}, "tensile_stress_GPa": {"a": 5.6, "c": 0.0}, "change_of_polarisation_as_the_wall_passes_by_Berry_phases_µC_per_cm2": 116.1}, "in_PBEsol": {"lattice_Å": {"a": 3.933, "c": 6.061}, "tensile_stress_GPa": {"a": 5.5, "c": 0.0}, "change_of_polarisation_as_the_wall_passes_by_Berry_phases_µC_per_cm2": 117.5}, "band_edges": {"about": "On the k-mesh, with the potentials lined up in the middles of the domains.", "r²SCAN+rVV10": {"gap_of_a_single_domain_eV": 2.467, "gap_of_the_cell_with_walls_eV": 2.449, "shifts_of_its_valence_and_conduction_edges_eV": [0.02, 0.0]}, "HSE06": {"gap_of_a_single_domain_eV": 3.008, "gap_of_the_cell_with_walls_eV": 2.988, "shifts_of_its_valence_and_conduction_edges_eV": [0.02, 0.0]}}, "structure_in_r²SCAN+rVV10": {"about": "The atoms within 5.5 Å of the plane where the domains were joined, in Å.", "cell": [[6.08, 0.0, 0.0], [0.0, 3.943, 0.0], [0.0, 1.972, 30.901]], "atoms": ["Zn 2.618 0.000 -4.602", "S 0.278 0.000 -4.574", "Zn -0.409 0.000 -2.283", "S 3.327 0.000 -2.326", "Zn 2.619 1.972 -1.233", "S 0.258 1.972 -1.155", "Zn 0.554 1.972 1.249", "S 2.916 1.972 1.171", "Zn 3.582 3.943 2.300", "S -0.154 3.943 2.341", "Zn 0.556 3.943 4.617", "S 2.895 3.943 4.591"]}, "run_times": ["r²SCAN+rVV10 relaxation of the unit cell in our DFT code, with starts or steps proposed by the learned potential PET-MAD, and its Berry phases, 2 runs (4 atoms): 22 to 28 s each on 8 vCPUs (AMD EPYC).", "r²SCAN+rVV10 relaxations and elastic bands of a clean wall in our DFT code, with starts or steps proposed by the learned potential PET-MAD (36 atoms): 179 s on 16 vCPUs (AMD EPYC).", "r²SCAN+rVV10 single points in our DFT code, with a search for lower electronic states (36 atoms): 30 s on 16 vCPUs (AMD EPYC).", "LDA relaxation of the unit cell in our DFT code, with starts or steps proposed by the learned potential PET-MAD, and its Berry phases, 2 runs (4 atoms): 22 to 40 s each on 8 vCPUs (AMD EPYC).", "LDA single points in our DFT code, with a search for lower electronic states (36 atoms): 11 s on 16 vCPUs (AMD EPYC).", "HSE06 relaxation of the unit cell in our DFT code, with starts or steps proposed by the learned potential PET-MAD, 2 runs (4 atoms): 25 to 41 s each on 8 vCPUs (AMD EPYC).", "HSE06 single points in our DFT code, with a search for lower electronic states (36 atoms): 17 s on one H200.", "r²SCAN relaxation of the unit cell in our DFT code, with starts or steps proposed by the learned potential PET-MAD, and its Berry phases, 2 runs (4 atoms): 22 to 24 s each on 8 vCPUs (AMD EPYC).", "r²SCAN relaxations and elastic bands of a clean wall in our DFT code, with starts or steps proposed by the learned potential PET-MAD (36 atoms): 236 s on 16 vCPUs (AMD EPYC).", "r²SCAN single points in our DFT code, with a search for lower electronic states (36 atoms): 24 s on 16 vCPUs (AMD EPYC).", "PBEsol relaxation of the unit cell in our DFT code, with starts or steps proposed by the learned potential PET-MAD, and its Berry phases, 2 runs (4 atoms): 19 to 31 s each on 8 vCPUs (AMD EPYC).", "PBEsol relaxations and elastic bands of a clean wall in our DFT code, with starts or steps proposed by the learned potential PET-MAD (36 atoms): 161 s on 16 vCPUs (AMD EPYC).", "PBEsol single points in our DFT code, with a search for lower electronic states (36 atoms): 18 s on 16 vCPUs (AMD EPYC)."]}